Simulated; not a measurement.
{"formula": "Cs3SrCa2F9", "space_group": "P-3m1", "property": "spin–orbit splittings at the band edges", "method": {"name": "r²SCAN with spin–orbit coupling", "program": "dft", "known_error": "In our tests on 11 semiconductors with no atom heavier than tellurium, r²SCAN's split-off energies were typically 5% under the measured ones (in Carrier and Wei, arXiv:cond-mat/0403409), while its gaps are usually too narrow, and its spin splittings have had only one test against measurement (Sakano et al., arXiv:1205.3005)."}, "notes": ["The bands, and so the gap, were made self-consistent with spin–orbit coupling, with no atom moved.", "The crystal has an inversion, which with time reversal keeps every level twofold, so no band's spins are split.", "The remaining notes are on the crystal's structure and ground state.", "The gap of a halide in r²SCAN is typically 25 to 35% too narrow, by our tests."], "structure": {"cell": {"a": 6.496, "c": 7.967}, "sites": [["Cs", "1a", 0, 0, 0], ["Cs", "2d", "1/3", "2/3", 0.3316], ["Sr", "1b", 0, 0, 0.5], ["Ca", "2d", "1/3", "2/3", 0.8407], ["F", "3e", 0.5, 0, 0], ["F", "6i", 0.1722, 0.8278, 0.6752]], "relaxed_in": "r²SCAN", "starting_structure": "a calculated one from the Alexandria database"}, "values": {"r²SCAN_gap_without_the_coupling_eV": 7.74, "r²SCAN_gap_with_the_coupling_eV": 7.73, "valence_top_at": "A", "conduction_bottom_at": "Γ", "valence_spin_splitting_meV": 0, "valence_spin_splitting_coefficient_α_eV_Å": 0, "conduction_spin_splitting_meV": 0, "conduction_spin_splitting_coefficient_α_eV_Å": 0}, "ground_state": {"method": "r²SCAN", "program": "dft", "energy_above_hull_meV_per_atom": 7, "magnetic_order": "none"}, "notes_on_the_results": {"notes": ["Without the coupling, neither edge is a threefold level that lies clear of the other bands, so no split-off energy is given."]}, "run_times": {"this_property": ["r²SCAN+SOC single point with band energies (15 atoms, 36 k-points, with a search for the band edges over many further k-points): 9 s on 16 vCPUs (AMD EPYC)."]}}